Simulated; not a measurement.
{"formula": "K2AuSb", "space_group": "Cmcm", "property": "barrier to an ion's migration", "of": {"ion": "K", "charge": 1, "mechanism": "interstitial", "path": "the easiest"}, "method": {"name": "r²SCAN+rVV10 in a supercell, on paths from nudged elastic bands in the learned potential PET-MAD", "program": "The DFT code, with UPET 0.3.1 and ASE 3.30 for the paths", "known_error": "For insulators' own interstitials we have compared only four barriers with measurements, and plain r²SCAN was 0.2 to 0.4 eV too low for F in three fluorites, and 0.06 for Ag in AgBr."}, "notes": ["The barrier is the least energy, above the lowest form of one isolated interstitial, at which the hops that were found join into an endless path. The energy to make the interstitial, its binding to other defects, and zero-point motion are left out.", "The supercell has 64 atoms and repeats every 13.0 Å, with the crystal's lattice held. The interstitial is made by adding K⁺, against a uniform background charge, so no polaron goes with it.", "The potential's own figures, the hops' lengths, the neighbours at the saddle and the size corrections come from structures that the learned potential PET-MAD relaxed and DFT didn't. The potential was trained on r²SCAN, and has no notion of charge.", "Each energy has its own size correction, for the strain between the defect and its periodic copies, which the potential finds in a cell of 320 atoms.", "The search follows a limited number of forms and hops, and can miss a lower path.", "Fixed settings of the search for hops, unless a run says otherwise: BFGS relaxes the defect's forms to 0.015 eV/Å or for 150 steps, whichever comes first. Each hop is first relaxed halfway along, in up to 5 of the roomiest ways past the atoms in between. Only hops that may bear on a barrier, and a few more, get a band, by one of those ways. Another way gets one only if its middle lies below that band's top, so a lower way can be missed. A band starts with 5 to 9 images between its ends, and has springs of 1 eV/Å² and the improved tangent. FIRE moves it to 0.3 eV/Å or for 25 steps, and then, with its top image climbing and looser limits for the others, to 0.04 eV/Å or for 80 steps. A band that passes a resting place is split there. A top image that hasn't settled is then moved on its own, by BFGS. A hop is given up if its ends relax to other places, if over 0.12 eV/Å is left on its top image, or if an atom jumps over 2.2 Å between images. In a larger cell BFGS relaxes each form and saddle to 0.01 eV/Å or for 110 steps, with a saddle kept from moving along its unstable mode, or along its band if none is found. It counts as lost there if its fastest atom's distance to one of its 4 nearest neighbours changes by over 0.3 Å. Any band still running 120 minutes into the search is stopped, and so is any relaxation at 180 minutes.", "Fixed settings of the denser bands in PET-MAD: up to 12 hops that still have no saddle, and may decide the easiest path or the barrier that was asked for, get such bands from two starts, and keep the lower. Those have 7 to 35 images between their ends, whatever number the run has set, and springs of 5 eV/Å². FIRE moves them whole for up to 250 steps, and only then do their top images climb, by BFGS. They are given up 220 minutes into the search, and in this potential the search's other two limits on time are 180 minutes longer than usual.", "Fixed settings of DFT's correction of a hop: it takes up to 10 quasi-Newton steps, which start from the potential's force constants and move no atom over 0.2 Å. They end once the next is predicted to change the energy by under 0.02 eV, or 0.06 after the last that is allowed, and that change is added. A saddle whose first forces reach 0.15 eV/Å (rms) is also tested by a step off it, if any step is left.", "The values leave out spin–orbit coupling.", "The remaining notes are on the crystal's structure and ground state.", "Without spin–orbit coupling, a narrow gap in r²SCAN+rVV10 of a compound of Sb, Te, Hg or Tl can be too wide as well as too narrow."], "caution": "Some of these results are doubtful; see the notes after them.", "values": {"barrier_eV": 0.04, "path_crosses_the_crystal": "along c", "hops_calculated_in_DFT": [{"between": "form A and form B", "length_Å": 1.16, "saddle_above_the_lowest_form_eV": 0.01}, {"between": "form B and form C", "atoms_move_by_Å": [1.19, 1.07], "saddle_above_the_lowest_form_eV": 0.04}, {"between": "form B and form B", "atoms_move_by_Å": [2.5, 2.04, 1.16], "saddle_above_the_lowest_form_eV": 0.05}], "energy_above_the_lowest_form_eV": {"form B": 0.0, "form A": 0.0, "form C": 0.04}, "neighbours_of_the_ion_that_moves_farthest": {"at_the_limiting_saddle": "3 K at 3.09 to 3.47 Å, 2 Au at 3.21 to 3.51 Å and 3 Sb at 3.34 to 3.74 Å", "nearest_other_atom_there": "K at 3.84 Å"}, "size_correction_in_the_barrier_eV": 0.01, "by_the_learned_potential_alone": {"barrier_eV": 0.07, "energies_along_the_limiting_hop_without_size_correction_eV": [0.01, 0.03, 0.05, 0.06, 0.06, 0.06, 0.06], "limiting_hop_bows_by_Å": 0.2}}, "structure": {"cell": {"a": 10.383, "b": 7.841, "c": 6.458}, "sites": [["K", "8g", 0.1701, 0.3329, 0.25], ["Au", "4a", 0, 0, 0], ["Sb", "4c", 0, 0.7308, 0.25]], "relaxed_in": "r²SCAN+rVV10", "starting_structure": "a calculated one from the Materials Project"}, "ground_state": {"method": "r²SCAN+rVV10", "program": "dft", "energy_above_hull_meV_per_atom": 0, "magnetic_order": "none"}, "notes_on_the_results": {"notes": ["As the potential relaxes it, without DFT, the interstitial can rest in several forms. Form A is at (0.26, 0.50, 0.00), with 1 Au at 2.99 Å and 4 K at 3.04 to 3.45 Å. Form B, which is 0.01 eV higher, is a pair of K atoms 3.08 Å apart, in place of one on a site of K. Form C, which is 0.07 eV higher, is a pair of K atoms 3.07 Å apart, in place of one on a site of K.", "For the lowest interstitial, the limiting saddle, the other forms and 1 of the other saddles, DFT's energy is that of a structure which the potential relaxed and DFT didn't, since DFT's forces on it were already small.", "On the potential's interstitial and saddle, r²SCAN+rVV10 found forces of 0.03 eV/Å (rms), for which the change from relaxing, under 0.02 eV, was only estimated.", "Of 40 candidate hops, the potential has a finished band for 19. The search dropped 18 of the 40 beforehand, for lying over about 5 eV halfway or for sliding to another resting place. With no correction for the cell's size, it has the limiting hop's top at 0.06 eV. The lowest hops that this calculation left to the potential are one from form B to form C, in which 3 atoms move together, by 2.29, 2.10 and 2.04 Å, with its top at 0.08 eV; one from form B to form B, in which 3 atoms move together, by 2.96, 2.04 and 1.16 Å, at 0.08 eV; one from form B to form C, in which 3 atoms move together, by 1.41, 1.16 and 1.09 Å, at 0.09 eV. Those with no finished band include one from form C to form C, in which 3 atoms move, by 4.08, 1.09 and 1.09 Å, whose roughly relaxed middle lies at 0.62 eV.", "By the potential alone, on structures that it relaxed and with its size corrections, joining hops into one network in the bc plane takes no more than its own easiest path.", "Joining hops into one network in all three directions takes 0.43 eV, by a calculation that rests partly on structures which only the potential PET-OMat relaxed.", "To the potential this lattice is squeezed, with a mean pressure of 0.5 GPa, which can shift its own values.", "In the supercell the potential has 0.06 eV for the saddle that limits its own easiest path, and on the same structures, with no atom moved, a second potential, PET-OMat, has 0.02 eV."]}, "run_times": {"this_property": ["The learned potential PET-MAD, relaxations and nudged elastic bands for an interstitial's hops, then single points of the smaller cell in PET-OMat (65 atoms, at least 19 paths, minima and saddles relaxed again with 321 atoms): 12 min on 16 vCPUs (AMD EPYC).", "The learned potential PET-MAD, finite-difference Hessian to precondition DFT's steps, 6 runs (65 atoms): 41 to 49 s each on 4 vCPUs, summing to 4.5 min.", "r²SCAN+rVV10 single point, 7 runs (65 atoms, 1 k-point, charged cell): 14 to 19 s each on 16 vCPUs (AMD EPYC), summing to 1.9 min.", "Together these used 4.1 vCPU-hours."]}}